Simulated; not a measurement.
{"formula": "Ti5Ta4W2", "space_group": "P-1", "property": "Bader charges", "method": {"name": "r²SCAN, with Bader's analysis of the density", "program": "our DFT code", "known_error": "In our tests on over 100 crystals, our DFT code's and VASP's mean charges of an element differed by 0.01 e in the median, and by about 0.3 e at most, in perchlorates, where our DFT code's match a calculation with all the electrons."}, "notes": ["Sites are numbered by element in the order of the structure's list, and are given only where an element's atoms differ by 0.05 e or more.", "A Bader charge is not an oxidation state: in a salt it's usually smaller, and in an alloy it also counts how the atoms share the space.", "Our own script averages the atoms' charges, and gives any maximum of the density on a bond between two like atoms of a non-metal or metalloid to those atoms.", "Electrons between the atoms, as in an electride, count as an atom's unless the density has a maximum there.", "The values leave out spin–orbit coupling."], "caution": "The crystal's structure or ground state is in some doubt; see the notes after the results.", "values": {"mean_charges_e": {"Ti": 0.72, "Ta": -0.26, "W": -1.28}, "charges_of_unlike_sites_e": {"Ti1": 0.94, "Ti2": 0.64, "Ti3": 0.68, "Ta1": -0.12, "Ta2": -0.39}, "mean_basin_volumes_Å3": {"Ti": 13.3, "Ta": 19.5, "W": 22.3}}, "structure": {"cell": {"a": 2.842, "b": 7.092, "c": 9.54, "alpha": 92.17, "beta": 95.62, "gamma": 98.17}, "sites": [["Ti", "1a", 0, 0, 0], ["Ti", "2i", 0.0274, 0.8125, 0.4435], ["Ti", "2i", 0.4769, 0.0799, 0.2745], ["Ta", "2i", 0.2108, 0.6378, 0.9113], ["Ta", "2i", 0.2874, 0.4594, 0.3612], ["W", "2i", 0.3754, 0.2748, 0.8217]], "relaxed_in": "r²SCAN", "starting_structure": "a calculated one from the Alexandria database"}, "ground_state": {"method": "r²SCAN", "program": "our DFT code", "energy_above_hull_meV_per_atom": 80, "magnetic_order": "antiferromagnetic"}, "notes_on_the_results": {"notes": ["The remaining notes are on the crystal's structure and ground state.", "DFT often gives a metal weak moments that the real one lacks, so this one's may not be real."]}, "run_times": {"this_property": ["Our DFT code, r²SCAN single point with Bader charges (22 atoms, 270 k-points, spin-polarised): 3.7 min on 16 vCPUs (AMD EPYC)."]}}